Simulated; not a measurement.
{"formula": "FrAlH4", "space_group": "I4_1/amd", "property": "spin–orbit splittings at the band edges", "method": {"name": "r²SCAN with spin–orbit coupling", "program": "dft", "known_error": "In our tests on 11 semiconductors with no atom heavier than tellurium, r²SCAN's split-off energies were typically 5% under the measured ones (in Carrier and Wei, arXiv:cond-mat/0403409), while its gaps are usually too narrow, and its spin splittings have had only one test against measurement (Sakano et al., arXiv:1205.3005)."}, "notes": ["The bands, and so the gap, were made self-consistent with spin–orbit coupling, with no atom moved.", "The crystal has an inversion, which with time reversal keeps every level twofold, so no band's spins are split.", "Coordinates of k are in the reciprocal axes of the conventional cell.", "The remaining notes are on the crystal's structure and ground state.", "Nearly all the compounds of Fr from which the hull is built are copies of like elements' compounds, so a missing competing phase is likelier than usual.", "The gap in r²SCAN is typically 20 to 30% too narrow, by our tests."], "values": {"r²SCAN_gap_without_the_coupling_eV": 4.81, "r²SCAN_gap_with_the_coupling_eV": 4.81, "valence_top_at": "near k = (0.24, 0.24, 0)", "conduction_bottom_at": "Γ", "valence_spin_splitting_meV": 0, "valence_spin_splitting_coefficient_α_eV_Å": 0, "conduction_spin_splitting_meV": 0, "conduction_spin_splitting_coefficient_α_eV_Å": 0}, "structure": {"origin_choice": 2, "cell": {"a": 5.73, "c": 14.672}, "sites": [["Fr", "4a", 0, 0.75, 0.125], ["Al", "4b", 0, 0.25, 0.375], ["H", "16h", 0, 0.0151, 0.3127]], "relaxed_in": "r²SCAN", "starting_structure": "a guess, made by putting other elements into another crystal's structure, with its cell estimated from like compounds, by learned potentials and a fit to DFT's volumes"}, "ground_state": {"method": "r²SCAN", "program": "dft", "energy_above_hull_meV_per_atom": 0, "magnetic_order": "none"}, "notes_on_the_results": {"notes": ["Without the coupling, neither edge is a threefold level that lies clear of the other bands, so no split-off energy is given."]}, "run_times": {"this_property": ["r²SCAN+SOC single point with band energies (12 atoms, 36 k-points, with a search for the band edges over many further k-points): 48 s on 16 vCPUs (Intel Xeon)."]}}